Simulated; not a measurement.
{"formula": "SiP", "space_group": "Cmc2_1", "property": "shifts of the vibrations at Γ with pressure", "method": {"name": "harmonic modes at Γ, from force constants by displacements in r²SCAN+rVV10, in cells with 2% less and more volume, with the shape and atoms relaxed", "program": "The DFT code, with our own scripts for the modes and their slopes", "known_error": "In our tests on 14 insulators without moments, half of 62 measured slopes, all under 10 cm⁻¹ per GPa, were met within 0.4, and nine in ten within 1.1."}, "notes": ["A Grüneisen parameter is −d ln ν/d ln V, and a slope is that times the frequency over the bulk modulus, both at zero pressure and 0 K.", "Under 50 cm⁻¹ neither a Grüneisen parameter nor a slope counts as a value, since a small error in the forces can change them much.", "In our tests, two codes' Grüneisen parameters differed by up to 0.15 for lines above 170 cm⁻¹, and mostly by up to 0.4 for those from 90 to 150, and none under 90 was compared. For a line near 90 cm⁻¹ that pressure softens fast, they were −5.9 and −4.4.", "Polar modes are taken at their transverse frequencies.", "The remaining notes are on the crystal's structure and ground state.", "The gap in r²SCAN+rVV10 is typically 20 to 30% too narrow, by our tests."], "values": {"highest_mode_slope_cm-1_per_GPa": 4.0, "highest_mode_gruneisen_parameter": 0.18, "least_gruneisen_parameter_of_modes_from_50_cm-1": -0.2, "modes": [{"frequency_cm-1": 30, "symmetry": "A2", "allowed_in": "Raman", "gruneisen_parameter": null, "slope_cm-1_per_GPa": null, "kinetic_energy_and_motion": "P 52%, Si 48%"}, {"frequency_cm-1": 41, "symmetry": "A1", "allowed_in": "Raman and infrared", "gruneisen_parameter": null, "slope_cm-1_per_GPa": null, "kinetic_energy_and_motion": "P 51%, Si 49%"}, {"frequency_cm-1": 53, "symmetry": "B2", "allowed_in": "Raman and infrared", "gruneisen_parameter": 7.2, "slope_cm-1_per_GPa": 15.7, "kinetic_energy_and_motion": "P 52%, Si 48%"}, {"frequency_cm-1": 100, "symmetry": "B2", "allowed_in": "Raman and infrared", "gruneisen_parameter": 0.6, "slope_cm-1_per_GPa": 2.7, "kinetic_energy_and_motion": "P 55%, Si 45%"}, {"frequency_cm-1": 107, "symmetry": "A1", "allowed_in": "Raman and infrared", "gruneisen_parameter": 0.7, "slope_cm-1_per_GPa": 2.9, "kinetic_energy_and_motion": "P 56%, Si 44%"}, {"frequency_cm-1": 114, "symmetry": "B1", "allowed_in": "Raman and infrared", "gruneisen_parameter": 0.1, "slope_cm-1_per_GPa": 0.2, "kinetic_energy_and_motion": "P 54%, Si 46%"}, {"frequency_cm-1": 114, "symmetry": "A2", "allowed_in": "Raman", "gruneisen_parameter": 0.1, "slope_cm-1_per_GPa": 0.4, "kinetic_energy_and_motion": "P 54%, Si 46%"}, {"frequency_cm-1": 116, "symmetry": "A1", "allowed_in": "Raman and infrared", "gruneisen_parameter": -0.2, "slope_cm-1_per_GPa": -1.1, "kinetic_energy_and_motion": "P 53%, Si 47%"}, {"frequency_cm-1": 122, "symmetry": "B2", "allowed_in": "Raman and infrared", "gruneisen_parameter": 0.3, "slope_cm-1_per_GPa": 1.7, "kinetic_energy_and_motion": "P 52%, Si 48%"}, {"frequency_cm-1": 135, "symmetry": "A1", "allowed_in": "Raman and infrared", "gruneisen_parameter": -0.2, "slope_cm-1_per_GPa": -1.1, "kinetic_energy_and_motion": "P 58%, Si 42%"}, {"frequency_cm-1": 143, "symmetry": "B2", "allowed_in": "Raman and infrared", "gruneisen_parameter": 0.4, "slope_cm-1_per_GPa": 2.4, "kinetic_energy_and_motion": "P 56%, Si 44%"}, {"frequency_cm-1": 143, "symmetry": "A2", "allowed_in": "Raman", "gruneisen_parameter": -0.1, "slope_cm-1_per_GPa": -0.7, "kinetic_energy_and_motion": "P 54%, Si 46%"}, {"frequency_cm-1": 144, "symmetry": "B1", "allowed_in": "Raman and infrared", "gruneisen_parameter": -0.1, "slope_cm-1_per_GPa": -0.4, "kinetic_energy_and_motion": "P 54%, Si 46%"}, {"frequency_cm-1": 147, "symmetry": "A2", "allowed_in": "Raman", "gruneisen_parameter": 0.0, "slope_cm-1_per_GPa": 0.0, "kinetic_energy_and_motion": "P 52%, Si 48%"}, {"frequency_cm-1": 148, "symmetry": "B1", "allowed_in": "Raman and infrared", "gruneisen_parameter": 0.1, "slope_cm-1_per_GPa": 0.4, "kinetic_energy_and_motion": "P 52%, Si 48%"}, {"frequency_cm-1": 165, "symmetry": "A1", "allowed_in": "Raman and infrared", "gruneisen_parameter": -0.1, "slope_cm-1_per_GPa": -1.0, "kinetic_energy_and_motion": "P 61%, Si 39%"}, {"frequency_cm-1": 170, "symmetry": "B1", "allowed_in": "Raman and infrared", "gruneisen_parameter": -0.11, "slope_cm-1_per_GPa": -0.8, "kinetic_energy_and_motion": "P 55%, Si 45%"}, {"frequency_cm-1": 170, "symmetry": "A2", "allowed_in": "Raman", "gruneisen_parameter": -0.07, "slope_cm-1_per_GPa": -0.5, "kinetic_energy_and_motion": "P 54%, Si 46%"}, {"frequency_cm-1": 172, "symmetry": "B2", "allowed_in": "Raman and infrared", "gruneisen_parameter": 0.34, "slope_cm-1_per_GPa": 2.4, "kinetic_energy_and_motion": "P 61%, Si 39%"}, {"frequency_cm-1": 176, "symmetry": "A2", "allowed_in": "Raman", "gruneisen_parameter": -0.11, "slope_cm-1_per_GPa": -0.8, "kinetic_energy_and_motion": "P 53%, Si 47%"}, {"frequency_cm-1": 176, "symmetry": "B1", "allowed_in": "Raman and infrared", "gruneisen_parameter": -0.1, "slope_cm-1_per_GPa": -0.7, "kinetic_energy_and_motion": "P 53%, Si 47%"}, {"frequency_cm-1": 187, "symmetry": "A1", "allowed_in": "Raman and infrared", "gruneisen_parameter": -0.1, "slope_cm-1_per_GPa": -0.8, "kinetic_energy_and_motion": "P 50%, Si 50%"}, {"frequency_cm-1": 190, "symmetry": "B2", "allowed_in": "Raman and infrared", "gruneisen_parameter": 0.13, "slope_cm-1_per_GPa": 1.1, "kinetic_energy_and_motion": "P 53%, Si 47%"}, {"frequency_cm-1": 219, "symmetry": "B2", "allowed_in": "Raman and infrared", "gruneisen_parameter": -0.18, "slope_cm-1_per_GPa": -1.6, "kinetic_energy_and_motion": "P 75%, Si 25%"}, {"frequency_cm-1": 232, "symmetry": "A1", "allowed_in": "Raman and infrared", "gruneisen_parameter": 0.31, "slope_cm-1_per_GPa": 3.0, "kinetic_energy_and_motion": "P 77%, Si 23%"}, {"frequency_cm-1": 239, "symmetry": "B2", "allowed_in": "Raman and infrared", "gruneisen_parameter": -0.15, "slope_cm-1_per_GPa": -1.5, "kinetic_energy_and_motion": "Si 59%, P 41%"}, {"frequency_cm-1": 245, "symmetry": "A1", "allowed_in": "Raman and infrared", "gruneisen_parameter": 0.09, "slope_cm-1_per_GPa": 0.9, "kinetic_energy_and_motion": "Si 59%, P 41%"}, {"frequency_cm-1": 255, "symmetry": "B2", "allowed_in": "Raman and infrared", "gruneisen_parameter": 0.19, "slope_cm-1_per_GPa": 2.0, "kinetic_energy_and_motion": "P 82%, Si 18%"}, {"frequency_cm-1": 262, "symmetry": "A1", "allowed_in": "Raman and infrared", "gruneisen_parameter": 0.52, "slope_cm-1_per_GPa": 5.7, "kinetic_energy_and_motion": "P 82%, Si 18%"}, {"frequency_cm-1": 291, "symmetry": "A1", "allowed_in": "Raman and infrared", "gruneisen_parameter": 0.18, "slope_cm-1_per_GPa": 2.2, "kinetic_energy_and_motion": "P 82%, Si 18%"}, {"frequency_cm-1": 297, "symmetry": "B2", "allowed_in": "Raman and infrared", "gruneisen_parameter": 0.4, "slope_cm-1_per_GPa": 4.9, "kinetic_energy_and_motion": "P 82%, Si 18%"}, {"frequency_cm-1": 307, "symmetry": "B2", "allowed_in": "Raman and infrared", "gruneisen_parameter": 0.21, "slope_cm-1_per_GPa": 2.6, "kinetic_energy_and_motion": "P 93%"}, {"frequency_cm-1": 308, "symmetry": "A1", "allowed_in": "Raman and infrared", "gruneisen_parameter": 0.3, "slope_cm-1_per_GPa": 3.8, "kinetic_energy_and_motion": "P 93%"}, {"frequency_cm-1": 361, "symmetry": "B2", "allowed_in": "Raman and infrared", "gruneisen_parameter": 0.18, "slope_cm-1_per_GPa": 2.7, "kinetic_energy_and_motion": "P 70%, Si 30%"}, {"frequency_cm-1": 362, "symmetry": "A1", "allowed_in": "Raman and infrared", "gruneisen_parameter": 0.21, "slope_cm-1_per_GPa": 3.2, "kinetic_energy_and_motion": "P 70%, Si 30%"}, {"frequency_cm-1": 393, "symmetry": "B2", "allowed_in": "Raman and infrared", "gruneisen_parameter": 0.23, "slope_cm-1_per_GPa": 3.7, "kinetic_energy_and_motion": "P 70%, Si 30%; stretches Si–P"}, {"frequency_cm-1": 395, "symmetry": "A1", "allowed_in": "Raman and infrared", "gruneisen_parameter": 0.28, "slope_cm-1_per_GPa": 4.7, "kinetic_energy_and_motion": "P 70%, Si 30%; stretches Si–P"}, {"frequency_cm-1": 400, "symmetry": "A1", "allowed_in": "Raman and infrared", "gruneisen_parameter": 0.13, "slope_cm-1_per_GPa": 2.1, "kinetic_energy_and_motion": "P 55%, Si 45%"}, {"frequency_cm-1": 401, "symmetry": "B2", "allowed_in": "Raman and infrared", "gruneisen_parameter": 0.15, "slope_cm-1_per_GPa": 2.5, "kinetic_energy_and_motion": "P 55%, Si 45%"}, {"frequency_cm-1": 440, "symmetry": "A2", "allowed_in": "Raman", "gruneisen_parameter": 0.24, "slope_cm-1_per_GPa": 4.4, "kinetic_energy_and_motion": "Si 52%, P 48%; stretches Si–P"}, {"frequency_cm-1": 440, "symmetry": "B1", "allowed_in": "Raman and infrared", "gruneisen_parameter": 0.25, "slope_cm-1_per_GPa": 4.6, "kinetic_energy_and_motion": "Si 51%, P 49%; stretches Si–P"}, {"frequency_cm-1": 442, "symmetry": "B1", "allowed_in": "Raman and infrared", "gruneisen_parameter": 0.26, "slope_cm-1_per_GPa": 4.7, "kinetic_energy_and_motion": "Si 54%, P 46%; stretches Si–P"}, {"frequency_cm-1": 443, "symmetry": "A2", "allowed_in": "Raman", "gruneisen_parameter": 0.28, "slope_cm-1_per_GPa": 5.1, "kinetic_energy_and_motion": "Si 53%, P 47%; stretches Si–P"}, {"frequency_cm-1": 449, "symmetry": "A2", "allowed_in": "Raman", "gruneisen_parameter": 0.23, "slope_cm-1_per_GPa": 4.2, "kinetic_energy_and_motion": "Si 54%, P 46%; stretches Si–P"}, {"frequency_cm-1": 449, "symmetry": "B1", "allowed_in": "Raman and infrared", "gruneisen_parameter": 0.24, "slope_cm-1_per_GPa": 4.5, "kinetic_energy_and_motion": "Si 54%, P 46%; stretches Si–P"}, {"frequency_cm-1": 458, "symmetry": "A2", "allowed_in": "Raman", "gruneisen_parameter": 0.2, "slope_cm-1_per_GPa": 3.8, "kinetic_energy_and_motion": "Si 54%, P 46%; stretches Si–P"}, {"frequency_cm-1": 458, "symmetry": "B1", "allowed_in": "Raman and infrared", "gruneisen_parameter": 0.21, "slope_cm-1_per_GPa": 4.0, "kinetic_energy_and_motion": "Si 54%, P 46%; stretches Si–P"}, {"frequency_cm-1": 458, "symmetry": "A1", "allowed_in": "Raman and infrared", "gruneisen_parameter": 0.22, "slope_cm-1_per_GPa": 4.2, "kinetic_energy_and_motion": "Si 70%, P 30%; stretches Si–P"}, {"frequency_cm-1": 458, "symmetry": "B2", "allowed_in": "Raman and infrared", "gruneisen_parameter": 0.23, "slope_cm-1_per_GPa": 4.3, "kinetic_energy_and_motion": "Si 70%, P 30%; stretches Si–P"}, {"frequency_cm-1": 466, "symmetry": "A2", "allowed_in": "Raman", "gruneisen_parameter": 0.22, "slope_cm-1_per_GPa": 4.3, "kinetic_energy_and_motion": "Si 54%, P 46%; stretches Si–P"}, {"frequency_cm-1": 467, "symmetry": "B1", "allowed_in": "Raman and infrared", "gruneisen_parameter": 0.23, "slope_cm-1_per_GPa": 4.5, "kinetic_energy_and_motion": "Si 54%, P 46%; stretches Si–P"}, {"frequency_cm-1": 468, "symmetry": "B2", "allowed_in": "Raman and infrared", "gruneisen_parameter": 0.16, "slope_cm-1_per_GPa": 3.0, "kinetic_energy_and_motion": "Si 66%, P 34%; stretches Si–P"}, {"frequency_cm-1": 470, "symmetry": "A1", "allowed_in": "Raman and infrared", "gruneisen_parameter": 0.17, "slope_cm-1_per_GPa": 3.2, "kinetic_energy_and_motion": "Si 67%, P 33%; stretches Si–P"}, {"frequency_cm-1": 470, "symmetry": "B1", "allowed_in": "Raman and infrared", "gruneisen_parameter": 0.22, "slope_cm-1_per_GPa": 4.2, "kinetic_energy_and_motion": "Si 52%, P 48%; stretches Si–P"}, {"frequency_cm-1": 471, "symmetry": "A2", "allowed_in": "Raman", "gruneisen_parameter": 0.23, "slope_cm-1_per_GPa": 4.6, "kinetic_energy_and_motion": "Si 52%, P 48%; stretches Si–P"}, {"frequency_cm-1": 483, "symmetry": "B2", "allowed_in": "Raman and infrared", "gruneisen_parameter": 0.19, "slope_cm-1_per_GPa": 3.7, "kinetic_energy_and_motion": "Si 66%, P 34%; stretches Si–P"}, {"frequency_cm-1": 484, "symmetry": "A1", "allowed_in": "Raman and infrared", "gruneisen_parameter": 0.19, "slope_cm-1_per_GPa": 3.8, "kinetic_energy_and_motion": "Si 64%, P 36%; stretches Si–P"}, {"frequency_cm-1": 493, "symmetry": "B2", "allowed_in": "Raman and infrared", "gruneisen_parameter": 0.16, "slope_cm-1_per_GPa": 3.3, "kinetic_energy_and_motion": "Si 69%, P 31%; stretches Si–P"}, {"frequency_cm-1": 493, "symmetry": "A1", "allowed_in": "Raman and infrared", "gruneisen_parameter": 0.18, "slope_cm-1_per_GPa": 3.7, "kinetic_energy_and_motion": "Si 69%, P 31%; stretches Si–P"}, {"frequency_cm-1": 500, "symmetry": "B2", "allowed_in": "Raman and infrared", "gruneisen_parameter": 0.17, "slope_cm-1_per_GPa": 3.4, "kinetic_energy_and_motion": "Si 66%, P 34%; stretches Si–P"}, {"frequency_cm-1": 502, "symmetry": "A1", "allowed_in": "Raman and infrared", "gruneisen_parameter": 0.18, "slope_cm-1_per_GPa": 3.7, "kinetic_energy_and_motion": "Si 69%, P 31%; stretches Si–P"}, {"frequency_cm-1": 503, "symmetry": "A1", "allowed_in": "Raman and infrared", "gruneisen_parameter": 0.15, "slope_cm-1_per_GPa": 3.2, "kinetic_energy_and_motion": "Si 64%, P 36%; stretches Si–P"}, {"frequency_cm-1": 504, "symmetry": "B2", "allowed_in": "Raman and infrared", "gruneisen_parameter": 0.17, "slope_cm-1_per_GPa": 3.6, "kinetic_energy_and_motion": "Si 64%, P 36%; stretches Si–P"}, {"frequency_cm-1": 517, "symmetry": "A1", "allowed_in": "Raman and infrared", "gruneisen_parameter": 0.21, "slope_cm-1_per_GPa": 4.4, "kinetic_energy_and_motion": "Si 82%, P 18%; stretches Si–Si and Si–P"}, {"frequency_cm-1": 517, "symmetry": "B2", "allowed_in": "Raman and infrared", "gruneisen_parameter": 0.21, "slope_cm-1_per_GPa": 4.5, "kinetic_energy_and_motion": "Si 82%, P 18%; stretches Si–Si and Si–P"}, {"frequency_cm-1": 540, "symmetry": "A1", "allowed_in": "Raman and infrared", "gruneisen_parameter": 0.16, "slope_cm-1_per_GPa": 3.7, "kinetic_energy_and_motion": "Si 81%, P 19%; stretches Si–P and Si–Si"}, {"frequency_cm-1": 543, "symmetry": "B2", "allowed_in": "Raman and infrared", "gruneisen_parameter": 0.21, "slope_cm-1_per_GPa": 4.8, "kinetic_energy_and_motion": "Si 82%, P 18%; stretches Si–P and Si–Si"}, {"frequency_cm-1": 553, "symmetry": "B2", "allowed_in": "Raman and infrared", "gruneisen_parameter": 0.18, "slope_cm-1_per_GPa": 4.1, "kinetic_energy_and_motion": "Si 85%; stretches Si–Si and Si–P"}, {"frequency_cm-1": 553, "symmetry": "A1", "allowed_in": "Raman and infrared", "gruneisen_parameter": 0.18, "slope_cm-1_per_GPa": 4.0, "kinetic_energy_and_motion": "Si 85%; stretches Si–Si and Si–P"}], "bulk_modulus_GPa": 24, "percent_change_of_axes_for_1_percent_of_volume": {"a": 0.08, "b": 0.07, "c": 0.85}}, "structure": {"cell": {"a": 3.518, "b": 20.508, "c": 13.829}, "sites": [["Si", "4a", 0, 0.0599, 0], ["Si", "4a", 0, 0.1707, 0.0416], ["Si", "4a", 0, 0.202, 0.6129], ["Si", "4a", 0, 0.205, 0.4438], ["Si", "4a", 0, 0.4326, 0.9288], ["Si", "4a", 0, 0.4356, 0.0981], ["P", "4a", 0, 0.0004, 0.6401], ["P", "4a", 0, 0.1138, 0.3521], ["P", "4a", 0, 0.2311, 0.9018], ["P", "4a", 0, 0.3106, 0.6423], ["P", "4a", 0, 0.3444, 0.1897], ["P", "4a", 0, 0.4589, 0.3993]], "relaxed_in": "r²SCAN+rVV10", "starting_structure": "a measured one from the Crystallography Open Database"}, "measured": ["The measured highest Raman-active phonon that isn't an LO mode is 554 cm⁻¹, by Raman scattering, on thin flakes (Xie et al., Nanoscale, 2023).", "A measured frequency includes anharmonicity, which a harmonic one leaves out, and a mode that the measurement doesn't see can lie higher."], "ground_state": {"method": "r²SCAN+rVV10", "program": "dft", "energy_above_hull_meV_per_atom": 0, "magnetic_order": "none"}, "notes_on_the_results": {"notes": ["A separate calculation of its harmonic spectrum, by frozen waves, found no imaginary mode at its own wavevectors."]}, "run_times": {"this_property": ["r²SCAN+rVV10 relaxation in a fixed cell, 6 runs (24 atoms, 135 k-points): from 24 s (3 steps) to 39 s (5 steps) on 16 vCPUs (AMD EPYC), summing to 3.1 min.", "r²SCAN+rVV10 finite-difference Γ-point phonons with their ground state, 3 runs (24 atoms, 40 k-points): 3.6 to 4.4 min each on 16 vCPUs (AMD EPYC), summing to 12 min.", "Together these used 4.0 vCPU-hours."]}}